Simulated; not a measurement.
{"formula": "Ti2AuAl3", "space_group": "P6_3/mmc", "property": "plasma frequency and Fermi velocity", "method": {"name": "r²SCAN", "program": "The DFT code and BoltzTraP2 26.3.1", "known_error": "In our tests on 28 metals, its plasma frequencies missed the measured ones by 13% in the median and were mostly too high, most of all in the magnets Fe and FeSn, at 1.7 and 2.6 times the measured."}, "notes": ["BoltzTraP2 interpolated the bands from 585 irreducible k-points. The sums over the Fermi surface are at 300 K, without spin–orbit coupling. The plasma frequency is Drude's, unscreened. All electrons are taken to have one mean free path λ, which isn't calculated. Correlations that make electrons heavier are left out.", "These are the figures of the magnetic order that is given, and can change much with that order.", "The remaining notes are on the crystal's structure and ground state.", "r²SCAN can give a metal moments that are too large, or that the real one lacks, and can choose the wrong order."], "caution": "The crystal's structure or ground state is in some doubt; see the notes after the results.", "structure": {"cell": {"a": 5.217, "c": 8.168}, "sites": [["Ti", "4f", "1/3", "2/3", 0.073], ["Au", "2a", 0, 0, 0], ["Al", "6h", 0.8276, 0.6552, 0.25]], "relaxed_in": "r²SCAN", "starting_structure": "a calculated one from the Alexandria database"}, "values": {"plasma_frequency_eV": 2.93, "rms_fermi_velocity_1e5_m_per_s": 2.89, "resistivity_times_mean_free_path_1e-16_ohm_m2": 18.9, "lowest_plasma_frequency_eV": 2.25, "highest_plasma_frequency_eV": 3.96, "resistivity_times_mean_free_path_along_best_axis_1e-16_ohm_m2": 11.0, "resistivity_times_mean_free_path_along_worst_axis_1e-16_ohm_m2": 29.3, "spin_polarisation_of_current_percent": -32}, "ground_state": {"method": "r²SCAN", "program": "dft", "energy_above_hull_meV_per_atom": 0, "magnetic_order": "ferromagnetic", "kind_of_order_is_decided_in_this_method": false}, "notes_on_the_results": {"notes": ["The plasma frequency is 2.25 eV in the ab plane and 3.96 along c, with a root mean square of 2.93.", "The resistivity times λ is 29.3 × 10⁻¹⁶ Ω m² in the ab plane and 11.0 along c, with a harmonic mean of 18.9.", "The mean plasma frequency is 1.71 eV for the majority spin and 2.38 eV for the minority spin, which add in squares. In these sums the two spins have 0.17 and 0.46 states per eV and atom, with root-mean-square velocities of 3.27 and 2.74 × 10⁵ m/s. With one relaxation time, the current's spin polarisation is 32%, in favour of the minority spin.", "The remaining notes are on the crystal's structure and ground state.", "The magnetic order is undecided, since the lowest states are too close to rank with confidence."]}, "run_times": {"this_property": ["r²SCAN single point with band energies, 7 runs (12 atoms, 864 k-points, spin-polarised): from 17 s (bands at 48 k-points) to 52 s (bands at 320 k-points) on 16 vCPUs, summing to 2.9 min.", "BoltzTraP2, band interpolation and Boltzmann transport, 4 runs (12 atoms): from 4 s (13 bands, 48 irreducible k-points) to 7 s (14 bands, 585 irreducible k-points) on 4 vCPUs (AMD EPYC), summing to 21 s.", "Together these used 48 vCPU-minutes."]}}